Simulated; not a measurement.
{"formula": "Ca3Al2Ge3O12", "space_group": "Ia-3d", "property": "lattice thermal conductivity", "of": {"temperature_K": 300}, "method": {"name": "the phonons' Boltzmann equation with three-phonon, four-phonon and isotope scattering, and wave-like tunnelling between branches, on forces from r²SCAN", "program": "The DFT code, phono3py 4.13 and FourPhonon 1.3, with our own scripts for the force constants and the isotopes' scattering", "known_error": "In our test of r²SCAN near 300 K on 44 crystals that are bonded in three dimensions, it lay typically 13% above single crystals' measured values and 50% above polycrystals', and one in ten was off by a factor of 2. Our tests used an earlier version of our scripts."}, "notes": ["The conductivity is a mean over directions, for the perfect lattice as it is at 0 K, whether or not that survives to this temperature.", "The force constants were fitted to the forces in 18 randomly displaced supercells, with Born charges found by perturbation theory with r²SCAN.", "The strongest bonds set the cubic forces' share, which says little of a loosely held atom.", "The carriers' medians are weighted by the heat that each mode carries, and that of the free path needn't be the product of the other two. These medians follow whichever modes still carry the heat, so more scattering can raise them.", "Branches are counted from the lowest at each wavevector.", "The phonons' mesh has 125 wavevectors, and a listed mode's share of the heat is that of all its equivalent wavevectors together. The modes nearest Γ also stand for the longer waves that the mesh misses, so their shares, and those of the lowest frequencies, depend on the mesh.", "Tunnelling between branches is in the conductivity, and is left out of the shares of the heat and of the medians.", "The crystal is taken as perfectly ordered, and any mixing of its elements on one kind of site, as in a solid solution, would usually lower the conductivity, and greatly if their masses differ widely.", "Wavevectors q are in the reciprocal axes of the conventional cell.", "The remaining notes are on the crystal's structure and ground state.", "The gap in r²SCAN is typically 20 to 30% too narrow, by our tests."], "values": {"conductivity_W_per_m_K": 11, "isotopically_pure_conductivity_W_per_m_K": 11, "conductivity_in_100_nm_grains_W_per_m_K": 5.6, "frequency_below_which_heat_is_carried_in_100_nm_grains_cm-1": {"50%": 101, "90%": 226}, "percent_of_heat_by_the_lowest_three_branches_in_100_nm_grains": 59, "lattice_thermal_diffusivity_mm2_per_s": 3.9, "isochoric_heat_capacity_MJ_per_m3_K": 2.68, "heat_carriers": {"median_free_path_nm": 95, "median_speed_km_per_s": 4.4, "median_lifetime_ps": 23, "percent_of_heat_capacity_that_carries_half_the_heat": 0.39}, "frequency_below_which_heat_is_carried_cm-1": {"50%": 62, "90%": 144}, "percent_of_heat_by_frequency_cm-1": {"0 to 50": 20, "50 to 75": 38, "75 to 100": 12, "100 to 125": 15, "125 to 150": 6, "150 to 175": 2, "175 to 200": 1, "200 to 225": 2, "over 225": 5}, "percent_of_heat_by_branch": {"1": 32, "2": 18, "3": 28, "4": 2, "5": 3, "6": 1, "7 to 240": 15}, "modes_that_carry_the_most_heat": [{"branch": 3, "at": "q = (1/5, 1/5, 0)", "equivalent_wavevectors": 12, "frequency_cm-1": 62, "speed_km_per_s": 7.8, "lifetime_ps": 33, "percent_of_heat": 17.0}, {"branch": 1, "at": "q = (1/5, 1/5, 0)", "equivalent_wavevectors": 12, "frequency_cm-1": 36, "speed_km_per_s": 4.5, "lifetime_ps": 80, "percent_of_heat": 14.1}, {"branch": 3, "at": "q = (2/5, 1/5, 1/5)", "equivalent_wavevectors": 24, "frequency_cm-1": 105, "speed_km_per_s": 7.2, "lifetime_ps": 9.9, "percent_of_heat": 6.5}, {"branch": 1, "at": "q = (2/5, 1/5, 1/5)", "equivalent_wavevectors": 24, "frequency_cm-1": 61, "speed_km_per_s": 4.3, "lifetime_ps": 24, "percent_of_heat": 5.9}, {"branch": 2, "at": "q = (1/5, 1/5, 0)", "equivalent_wavevectors": 12, "frequency_cm-1": 36, "speed_km_per_s": 4.6, "lifetime_ps": 31, "percent_of_heat": 5.6}, {"branch": 2, "at": "q = (2/5, 1/5, 1/5)", "equivalent_wavevectors": 24, "frequency_cm-1": 62, "speed_km_per_s": 4.4, "lifetime_ps": 18, "percent_of_heat": 4.3}, {"branch": 1, "at": "q = (3/5, 1/5, 0)", "equivalent_wavevectors": 24, "frequency_cm-1": 77, "speed_km_per_s": 4.0, "lifetime_ps": 22, "percent_of_heat": 4.1}, {"branch": 2, "at": "q = (2/5, 0, 0)", "equivalent_wavevectors": 6, "frequency_cm-1": 50, "speed_km_per_s": 4.4, "lifetime_ps": 46, "percent_of_heat": 3.2}], "heat_capacity_weighted_anharmonic_linewidth_percent_of_frequency": 1.1, "cubic_forces_at_classical_thermal_displacements_percent_of_harmonic": 14, "four_phonon_percent_of_heat_carrying_phonons_scattering": 3, "tunnelling_percent_of_conductivity": 12}, "structure": {"cell": {"a": 12.116}, "sites": [["Ca", "24c", 0.125, 0, 0.25], ["Al", "16a", 0, 0, 0], ["Ge", "24d", 0.375, 0, 0.25], ["O", "96h", 0.0331, 0.0477, 0.6476]], "relaxed_in": "r²SCAN", "starting_structure": "a calculated one from the Materials Project"}, "ground_state": {"method": "r²SCAN", "program": "dft", "energy_above_hull_meV_per_atom": 0, "magnetic_order": "none"}, "notes_on_the_results": {"notes": ["The isotopes' scattering is by Tamura's formula, with each atom's density of modes from our own sum over 4,166 wavevectors, in place of phono3py's widths. The Boltzmann equation's time includes two further solutions that were made as checks.", "The conductivity may not be converged, since the mesh of phonons has only 125 wavevectors.", "The conductivity would be 3% higher without four-phonon scattering, and unchanged in the relaxation-time approximation.", "Our own correction for the longest sound waves, which phono3py's mesh samples poorly, gives 18% of the conductivity.", "The grains' walls are taken to scatter every phonon. The conductivity in grains includes 1.2 W/(m K) of tunnelling, which was calculated again with the walls' scattering added to the modes' widths.", "Tunnelling isn't calculated again for the mean values without four-phonon scattering and with one isotope of each element, but is held at 1.2 W/(m K).", "By the fitted force constants, the lowest optical mode at Γ is 137 cm⁻¹, with 54% of its kinetic energy on Ge and 29% on O; and the lowest mode of the waves that double the cell, at N, is 85 cm⁻¹, moving the atoms mostly across the wavevector, with 40% of its kinetic energy on Ge, 31% on O and 20% on Ca. A mode can be low because its atoms are heavy, so these shares needn't show which atom is held most loosely.", "A separate calculation of its harmonic spectrum, by frozen waves, found no imaginary mode at its own wavevectors."]}, "run_times": {"this_property": ["Drawing of randomly displaced supercells: 6 s on 4 vCPUs (AMD EPYC).", "r²SCAN single point, 22 runs: from 22 s (320 atoms, 1 k-point) to 2.2 min (400 atoms, 2 k-points) on 16 vCPUs, summing to 22 min.", "r²SCAN DFPT permittivity and Born charges with their ground state (80 atoms, 3×3×3 k-mesh, further k-points of its own for the field's response): 46 s on 16 vCPUs (AMD EPYC).", "phono3py and FourPhonon, phonon Boltzmann transport with three-phonon scattering and randomly sampled four-phonon processes, after a fit of force constants to given forces (80 atoms, 125 three-phonon q-points): 13 min on 32 vCPUs (AMD EPYC).", "Together these used 13 vCPU-hours."]}}